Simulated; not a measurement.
{"formula": "CoGaSn", "space_group": "C2/m", "property": "relaxed structure and formation energy", "method": {"name": "r²SCAN", "program": "dft", "known_error": "On magnetic metals in our tests, it missed measured formation enthalpies by 0.08 eV per atom and volumes by 2% on average. Its competing phases and elements may have used any of our builds. Put on one zero, their energies agreed within 0.13 meV per atom in nine of ten, but about one magnetic run in fifty ended in another state."}, "notes": ["A learned potential took the relaxation's first steps, and DFT finished it. No distortion of lower symmetry was looked for, except any that an order of spins or orbitals brings, so the crystal may be unstable against one.", "The values with spin–orbit coupling rest on a further run, with no atom moved and the spins started along c. All the others leave it out.", "The hull is built from a list of measured and predicted phases of these elements, in the same method. Most of those were relaxed by a learned potential and then loosely by DFT, which in a few left the potential's cell as it was.", "In our tests the cohesive energies of 22 transition metals missed by 0.4 eV per atom on average, and a compound carries its elements' errors in proportion.", "The states at the Fermi level are averaged over about 0.1 eV.", "Our list of phases has no other structure of this formula, so none was compared.", "r²SCAN puts the magnetic metals Cr, Fe and Co too low in energy beside many of their compounds, so one that has been made can seem unstable, most of all where that element is among its competing phases. In our tests, the formation energies of CoSb, Co₂P, Zr₂Co, HfCo₂, FeGe, FeSi and Cr₃Si lay about 0.1 to 0.2 eV per atom above measured ones, but those of Pt's alloys with Cr or Fe (CrPt₃, FePt, FePt₃ and Fe₃Pt) lay about as far below. r²SCAN puts grey tin, the reference for Sn, about 0.1 eV per atom too far below white tin, the metal (against the real difference in Mehl et al., arXiv:2010.07168). So a metal's formation energy can be about 0.1 eV too high for each Sn atom, as our fit to measured intermetallics also finds, with a wide scatter. That changes its energy above the hull only where elemental Sn is a competing phase.", "r²SCAN can give a metal moments that are too large, or that the real one lacks, and can choose the wrong order."], "structure": {"cell": {"a": 9.15, "b": 3.324, "c": 7.317, "beta": 118.85}, "sites": [["Co", "4i", 0.1512, 0, 0.1923], ["Ga", "4i", 0.1607, 0, 0.551], ["Sn", "4i", 0.4131, 0, 0.1387]], "relaxed_in": "r²SCAN", "before_relaxation": {"source": "a calculated one from the Alexandria database", "space_group": "C2/m", "cell": {"a": 9.165, "b": 3.468, "c": 7.132, "beta": 118.8}, "sites": [["Co", "4i", 0.1465, 0, 0.1885], ["Ga", "4i", 0.1671, 0, 0.5589], ["Sn", "4i", 0.4134, 0, 0.1416]]}}, "values": {"formation_energy_eV_per_atom": 0.033, "energy_above_hull_meV_per_atom": 159, "cohesive_energy_eV_per_atom": 3.58, "band_gap_eV": 0.0, "states_at_fermi_level_per_eV_per_atom": 0.35, "unenhanced_sommerfeld_coefficient_mJ_per_K2_per_mol_of_atoms": 0.83, "density_g_per_cm3": 8.43, "volume_Å3_per_atom": 16.24, "magnetic_order": "antiferromagnetic", "kind_of_order_is_decided_in_this_method": true, "net_moment_μB_per_formula_unit": 0.0, "formation_energy_with_spin_orbit_eV_per_atom": 0.035, "band_gap_with_spin_orbit_eV": 0.0, "states_at_fermi_level_with_spin_orbit_per_eV_per_atom": 0.35, "dimensions_of_bonding": 3, "is_polar": false, "nearest_neighbours_Å": {"Co–Ga": 2.48, "Co–Sn": 2.61}, "neighbours": {"Co": "3 Ga (2 at 2.48 and 1 at 2.58 Å), 5 Sn (1 at 2.61, 2 at 2.62 and 2 at 2.76 Å) and 1 Co at 2.84 Å", "Ga": "3 Co (2 at 2.48 and 1 at 2.58 Å), 3 Ga (1 at 2.66 and 2 at 2.68 Å) and 4 Sn (2 at 3.14 and 2 at 3.22 Å)", "Sn": "5 Co (1 at 2.61, 2 at 2.62 and 2 at 2.76 Å), 5 Sn (1 at 3.12, 2 at 3.15 and 2 at 3.32 Å) and 4 Ga (2 at 3.14 and 2 at 3.22 Å)"}, "lowest_mixture_of_other_formulas": [{"formula": "CoGa", "space_group": "Pm-3m", "share_of_atoms": 0.667, "formation_energy_eV_per_atom": -0.189, "structure_is_from": "the Materials Project"}, {"formula": "Sn", "share_of_atoms": 0.333}], "energy_above_that_mixture_meV_per_atom": 159}, "notes_on_the_results": {"notes": ["The formation energy is relative to ferromagnetic fcc Co (lower in r²SCAN than its usual form), α-Ga and grey Sn."]}, "run_times": {"relaxation_and_ground_state": ["The learned potential PET-OMat, first guess at the structure, which DFT may not use (6 atoms): 11 s on 4 vCPUs (Intel Xeon).", "r²SCAN single point, 6 runs (6 atoms): from 12 s (384 k-points, light settings) to 32 s (384 k-points, spin-polarised, light settings) on 4 vCPUs (AMD EPYC), summing to 2.2 min.", "r²SCAN single point, 14 runs (spin-polarised): from 8 s (12 atoms, 192 k-points, light settings) to 33 s (24 atoms, 120 k-points, light settings) on 16 vCPUs, summing to 3.4 min.", "r²SCAN relaxation, 3 runs (spin-polarised): from 30 s (6 atoms, 432 k-points, 7 steps) to 34 s (6 atoms, 1,152 k-points, 5 steps) on 16 vCPUs (AMD EPYC), summing to 94 s.", "r²SCAN single point with band energies (12 atoms, 576 k-points, bands at 333 k-points, spin-polarised): 43 s on 16 vCPUs (AMD EPYC).", "r²SCAN single point with density of states (12 atoms, 120 k-points, 960-point k-mesh for the density of states, spin-polarised): 30 s on 16 vCPUs (AMD EPYC).", "r²SCAN+SOC single point with density of states (12 atoms, 120 k-points, 960-point k-mesh for the density of states): 2.1 min on 16 vCPUs (AMD EPYC).", "Together these used 2.4 vCPU-hours."]}}